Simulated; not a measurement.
{"formula": "KPbTiCl6", "space_group": "Cc", "property": "effective masses", "method": {"name": "r²SCAN+U+rVV10 without spin–orbit coupling or phonons, as the bare bands' conductivity masses, averaged over each edge's carriers at 300 K", "program": "The DFT code and BoltzTraP2 26.3.1"}, "notes": ["A carrier's mass is the harmonic mean over directions.", "The distance to the next band is the least at one k-point, among the states within 0.1 eV of the edge.", "A density-of-states mass is that of one band with both spins which would hold as many carriers.", "Spin–orbit coupling on its heavy atoms can change the masses markedly.", "The moments are held in their order, which a real crystal may have lost at 300 K. Another order, even of nearly the same energy, can halve or double a heavy mass.", "Values are capped at 50 mₑ. A heavier mass is only rough, and the interpolation's noise can make it far too light.", "These masses can depend strongly on the U, and with the same U two codes differed by a quarter in one of our tests. Real carriers in such a crystal may hop as small polarons, which are left out.", "Coordinates of k are in the reciprocal axes of the conventional cell.", "The remaining notes are on the crystal's structure and ground state.", "In our tests on five chlorides and bromides, the gap in r²SCAN with a U was up to 1.5 eV too narrow.", "r²SCAN+U+rVV10 can choose the wrong magnetic order, or give one to a crystal that really has none.", "A U can give moments to a compound with one d electron that really has none, as it does the metal SrVO₃, and VO₂, whose ions really pair.", "With a U, an order of the d orbitals can distort a crystal far more than it really does."], "caution": "Some of these results are doubtful; see the notes after them.", "structure": {"cell": {"a": 6.97, "b": 11.838, "c": 11.243, "beta": 90.61}, "sites": [["K", "4a", 0, 0, 0], ["Pb", "4a", 0.0047, 0.3274, 0.2003], ["Ti", "4a", 0.4986, 0.1647, 0.1534], ["Cl", "4a", 0.0762, 0.1724, 0.767], ["Cl", "4a", 0.2099, 0.1179, 0.2644], ["Cl", "4a", 0.2129, 0.4624, 0.7638], ["Cl", "4a", 0.2696, 0.2808, 0.5253], ["Cl", "4a", 0.2795, 0.2779, 0.0274], ["Cl", "4a", 0.4401, 0.0041, 0.0246]], "relaxed_in": "r²SCAN+U+rVV10 (U = 1.4 eV on Ti)", "starting_structure": "a calculated one from the Alexandria database"}, "values": {"electron_mass_mₑ": 17, "electron_masses_by_direction_mₑ": {"along b": 11, "along a": 17, "along c": 37}, "electron_density_of_states_mass_mₑ": 11, "effective_density_of_conduction_states_at_300_K_per_cm3": 8.8e+20, "conduction_bottom_at": "near k = (0.29, 0.01, 0.21)", "distance_to_the_next_conduction_band_of_its_spin_eV": 0.0, "distance_to_the_conduction_bottom_of_the_other_spin_eV": 0.53, "hole_mass_mₑ": 12, "hole_masses_by_direction_mₑ": {"at 2° from a": 4.5, "along b": "over 50", "at 2° from the normal to the ab plane": "over 50"}, "hole_density_of_states_mass_mₑ": 10, "effective_density_of_valence_states_at_300_K_per_cm3": 8e+20, "valence_top_at": "near k = (0.52, 0, 0.1)", "distance_to_the_next_valence_band_of_its_spin_eV": 0.0, "distance_to_the_valence_top_of_the_other_spin_eV": 1.48}, "ground_state": {"method": "r²SCAN+U+rVV10", "program": "dft", "energy_above_hull_meV_per_atom": 14, "magnetic_order": "ferromagnetic", "kind_of_order_is_decided_in_this_method": false}, "notes_on_the_results": {"notes": ["Holes, whose edge lies at a point near k = (0.52, 0, 0.1): 4.54 mₑ at 2° from a, 56 along b and 58 at 2° from the normal to the ab plane, with a harmonic mean of 11.8. Their density-of-states mass, that of one band with both spins which would hold as many carriers as all their valleys do, is 10.1 mₑ. At the edge's own wavevector, the next band of its spin lies 0.04 eV lower. Among the states within 0.1 eV of the edge, that vertical distance falls to zero. The other spin's edge lies about 1.48 eV lower.", "The remaining notes are on the crystal's structure and ground state.", "The crystal's relaxation moved far from the starting structure.", "The crystal's relaxation began in space group P-31c with 18 atoms in the primitive cell, and didn't keep that symmetry.", "The magnetic order is undecided, since the lowest states are too close to rank with confidence.", "The gap depends on the order: in r²SCAN+U+rVV10 and on the same k-points, another state, with opposed spins and no net moment, has a gap that is 0.07 eV wider."], "on_the_method": {"known_error": "We have no test on magnets or on bands as narrow as its electrons' and holes', whose masses depend strongly on the functional and the U, and whose real carriers often hop as small polarons."}}, "run_times": {"this_property": ["r²SCAN+U+rVV10 single point with band energies, 6 runs (18 atoms, 96 k-points, spin-polarised): from 76 s (bands at 19 k-points) to 5.7 min (bands at 262 k-points) on 16 vCPUs (Intel Xeon), summing to 20 min.", "BoltzTraP2, band interpolation and Boltzmann transport (18 atoms, 6 bands, 280 irreducible k-points): 6 s on 4 vCPUs (AMD EPYC).", "Together these used 5.3 vCPU-hours."]}}